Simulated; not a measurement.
{"molecule": "Rh(hfac)(CO)2", "what": "How dicarbonyl(hexafluoroacetylacetonato)rhodium ionises, takes up an electron and breaks into ions, in the gas", "formula": "C7HF6O4Rh", "ligands": {"hfac": "hexafluoroacetylacetonato", "CO": "carbonyl"}, "about": "Each species is calculated as one molecule in vacuum, in its lowest form found. Molecules are chosen to fill series, and some have never been made.", "series": ["The ions of Rh(CO)2X, in the gas", "The ions of Rh(hfac)(CO)ₙ, in the gas", "Ions by the loss of X from Rh(CO)2X, in the gas", "Ions by the loss of hfac from Rh(hfac)(CO)ₙ, in the gas", "Ions by the loss of CO from Rh(CO)2X, in the gas"], "method": {"program": "PySCF 2.15.1, with density fitting. Our own code converges most of its orbitals, by direct minimisation, moves the atoms, and does some of its sums in a faster order.", "structures": "Relaxed in ωB97X-D3(BJ) and def2-TZVP (def2-SVP on C and H past 12 atoms), with core potentials beyond Kr, and with diffuse s and p functions for an anion. Differences of its forces gave the harmonic vibrations. Hirshfeld's charges and spins rest on spherical, spin-restricted Hartree–Fock atoms in their ground configurations, with fractional fillings.", "search": "A neutral's shapes, conformers and spins were searched with the learned potential OrbMol-v2, and then with DFT. Each ion was relaxed in its likely spins, first in def2-SVP, from the neutral's structure, from forms that the potential proposed and, with up to 8 atoms, from stretched and bent ones. It's the lowest form that any start reached, even if its bonds changed. Other isomers weren't searched for, and may lie lower.", "energies": "Differences of single points on those structures, with all electrons and scalar relativity (X2C), in x2c-TZVPPall with diffuse s, p and d functions (on H, x2c-TZVPall with a diffuse s). Each electronic state is the lowest found in ωB97X-D3(BJ), and the other methods start from it. Open shells are unrestricted, and so is a singlet where that was found to lower it. The main method is ωB97M-V, whose VV10 term is added after convergence, and B2GP-PLYP is a double hybrid. Each species has the spin that is lowest in ωB97M-V, unless all three other functionals put another lower. PBE0, and r²SCAN more so, tend to spread a hole or an extra electron too widely, which makes such ions too stable. An anion counts only if it holds its electron, in ωB97M-V and at its own structure, since the energy of one that doesn't depends on the basis.", "shared_terms": "Every method's value includes the same spin–orbit shift, from two-component X2C with Boettger's screening, in a split-valence basis, with 30% exact and 70% non-collinear Slater exchange, whose spin part is scaled where a transition metal's spin would otherwise change. In tests that scaling itself lowered a state by up to 0.14 eV (2% of an ionisation energy), and which states had it isn't recorded. The shift can also miss much of a degenerate level's lowering, which matters most in small radicals of heavy metals. Adiabatic values and thresholds are for 0 K, with the same unscaled zero-point energies. Vertical ones have none. An affinity is positive where the anion lies below the neutral.", "neutrals_whose_search_was_refined_in_PBE0-D3(BJ)_in_dft": ["Rh(hfac)(CO)2", "Rh(CO)2", "hfac", "Rh(hfac)(CO)", "CO"]}, "checks_against_measurements": ["On 24 measured vertical ionisation energies of transition metals' compounds (d⁰ and d¹⁰ halides and oxides, metallocenes and two carbonyls), ωB97M-V is off by a mean of 0.22 eV (2.3%), which passes the limit of 5% that was set beforehand, as do its trends. It had no case like this one, so this counts as unchecked.", "On 23 measured adiabatic ionisation energies of transition metals' compounds (small oxides, carbonyls, Cp compounds and three monofluorides), ωB97M-V is off by a mean of 0.22 eV (2.9%), which passes the limit of 5% that was set beforehand, as do its trends. It had no case like this one, so this counts as unchecked.", "On 36 measured adiabatic electron affinities of transition metals' compounds (mostly oxides and carbonyls, with only two halides), ωB97M-V is off by a mean of 0.20 eV (9.8%), which passes the limit of 12% that was set beforehand, as do its trends. It had no case like this one, so this counts as unchecked.", "On 14 measured vertical detachment energies (two thirds of them of metal halides' closed-shell anions), ωB97M-V is off by a mean of 0.13 eV (2.7%), but that is too few to judge. It gave no value for 1 more. Its mean signed error is -2.0%, and its largest is 0.22 eV. Its differences between related molecules are 17% off, and 5 of the 5 that are clearly not zero have the right sign. The other methods' mean errors are PBE0-D3(BJ) 11.1% on 14, r²SCAN-D4 15.0% on 14, B2GP-PLYP-D3(BJ) 5.4% on 14, CCSD(T) 1.2% on 14.", "On 16 measured thresholds of dissociative ionisation (of halomethanes, three hydrides and three carbonyls), ωB97M-V is off by a mean of 0.25 eV (2.1%), which passes the limit of 3% that was set beforehand, as do its trends. It had no case like this one, so this counts as unchecked.", "Vertical affinities and the other thresholds have no check of their own."], "check_of_the_search": "120 of these molecules, of up to 25 atoms, were drawn at random and calculated again from other starts, with twice the search. Of 63 main-group ones, 59 kept their ionisation energies and adiabatic affinity within 0.05 eV (about 0.5% of an ionisation energy), and in 1 a value changed by over 0.2 eV or only one search found the ion. Of 57 with a transition metal, 54 kept their ionisation energies and adiabatic affinity within 0.05 eV (about 0.5% of an ionisation energy), and in none a value changed by over 0.2 eV or only one search found the ion.", "check_in_a_second_code": "Psi4 1.11 repeated ωB97M-V's single points for 56 small molecules drawn at random, from its own first guess and with no search for the electronic state. Of 99 adiabatic ionisation energies and affinities, 88 agree within 0.02 eV (about 0.2% of an ionisation energy, or 1% of an affinity), and 9 differ by over 0.1 eV. In 8 of those Psi4's total energies are the higher, as they would be if it stopped in a higher state. The median difference is 0.3 meV. ", "doubts": ["Some of these results are doubtful; see the notes after them."], "ionisation": {"vertical_ionisation_energy": {"eV": {"ωB97M-V": 9.03, "PBE0-D3(BJ)": 9.01, "r²SCAN-D4": 9.01, "B2GP-PLYP-D3(BJ)": 9.33}, "agreement": "They agree on its sign, and span 0.32 eV (4% of ωB97M-V's).", "of_which_eV": {"spin–orbit": -0.02}}, "adiabatic_ionisation_energy": {"eV": {"ωB97M-V": 8.7, "PBE0-D3(BJ)": 8.8, "r²SCAN-D4": 8.9, "B2GP-PLYP-D3(BJ)": 9.14}, "agreement": "They agree on its sign, and span 0.44 eV (5% of ωB97M-V's).", "of_which_eV": {"zero-point": 0.0, "spin–orbit": -0.03}}, "the_ion's_relaxation_from_the_neutral's_structure_in_ωB97M-V_eV": -0.32, "the_orbital_that_is_emptied_in_ωB97M-V": {"percent_on": {"Rh 4d": 81, "Rh 5s": 12}, "rms_radius_Å": 1.2, "without_that_electron_it_is_a": "doublet"}}, "attachment": {"vertical_electron_affinity": {"eV": {"ωB97M-V": 1.28, "PBE0-D3(BJ)": 1.45, "r²SCAN-D4": 1.5, "B2GP-PLYP-D3(BJ)": 1.3}, "agreement": "They agree on its sign, and span 0.22 eV (17% of ωB97M-V's).", "of_which_eV": {"spin–orbit": 0.0}}, "adiabatic_electron_affinity": {"eV": {"ωB97M-V": 1.74, "PBE0-D3(BJ)": 1.88, "r²SCAN-D4": 2.02, "B2GP-PLYP-D3(BJ)": 1.8}, "agreement": "They agree on its sign, and span 0.28 eV (16% of ωB97M-V's).", "of_which_eV": {"zero-point": 0.09, "spin–orbit": 0.0}}, "anion's_vertical_detachment_energy": {"eV": {"ωB97M-V": 2.1, "PBE0-D3(BJ)": 2.22, "r²SCAN-D4": 2.22, "B2GP-PLYP-D3(BJ)": 2.06}, "agreement": "They agree on its sign, and span 0.16 eV (8% of ωB97M-V's).", "of_which_eV": {"spin–orbit": 0.0}}, "the_ion's_relaxation_from_the_neutral's_structure_in_ωB97M-V_eV": -0.37, "the_extra_electron's_orbital_in_the_relaxed_anion_in_ωB97M-V": {"percent_on": {"C 2p": 60, "O 2p": 30, "F 2p": 4}, "rms_radius_Å": 2.0, "without_that_electron_it_is_a": "singlet"}}, "breaking": {"a_threshold_is": "The least energy that an electron has to bring, for two parts at rest in their lowest forms. An ion can appear later than that, since no barrier or rate of breaking is calculated, and attachment happens only at the molecule's resonances, which aren't calculated either. A negative threshold means that the step gives out energy. To break a bond into neutrals or an ion pair, an electron usually has to excite the molecule first, which can take several eV more than the energy given. Only the breaks that are listed were calculated, and another, such as one within a ligand or the loss of H2 or HX, may need less.", "breaks": [{"parts": [{"species": "Rh(CO)2", "name": "dicarbonylrhodium", "spins": {"Rh(CO)2": "doublet", "Rh(CO)2⁺": "singlet", "Rh(CO)2⁻": "singlet"}, "in_ωB97M-V_eV": {"adiabatic ionisation energy": 7.66, "adiabatic electron affinity": 1.82}}, {"species": "hfac", "name": "the neutral radical of the hexafluoroacetylacetonato ligand", "spins": {"hfac": "doublet", "hfac⁺": "singlet", "hfac⁻": "singlet"}, "in_ωB97M-V_eV": {"adiabatic ionisation energy, to hfac⁺ (rearranged)": 9.98, "adiabatic electron affinity": 4.0}, "notes": ["hfac⁺ has 1 new C–O contact at a bonding distance (1.57 Å).", "In the search's def2-SVP, the lowest form with the neutral's bonds is a triplet 0.9 eV higher, which may not be a minimum.", "In ωB97M-V the form found of hfac⁺ lies 0.07 eV above CF3C(O)CHCO and CF3⁺, so it's at best metastable, and a loose complex of those would be lower."]}], "thresholds": [{"bond dissociation energy at 0 K": "Rh(hfac)(CO)2 → Rh(CO)2 + hfac", "eV": {"ωB97M-V": 4.39, "PBE0-D3(BJ)": 4.33, "r²SCAN-D4": 4.49, "B2GP-PLYP-D3(BJ)": 4.63}, "agreement": "They agree on its sign, and span 0.30 eV (7% of ωB97M-V's).", "of_which_eV": {"zero-point": -0.17, "spin–orbit": 0.0}}, {"dissociative ionisation": "e⁻ + Rh(hfac)(CO)2 → Rh(CO)2⁺ + hfac + 2 e⁻", "eV": {"ωB97M-V": 12.05, "PBE0-D3(BJ)": 12.19, "r²SCAN-D4": 12.5, "B2GP-PLYP-D3(BJ)": 12.61}, "agreement": "They agree on its sign, and span 0.56 eV (5% of ωB97M-V's).", "of_which_eV": {"zero-point": -0.13, "spin–orbit": 0.0}, "dissociation_energy_of_Rh(hfac)(CO)2⁺_into_these_in_ωB97M-V_eV": 3.34}, {"dissociative ionisation": "e⁻ + Rh(hfac)(CO)2 → Rh(CO)2 + hfac⁺ (rearranged) + 2 e⁻", "eV": {"ωB97M-V": 14.37, "PBE0-D3(BJ)": 14.38, "r²SCAN-D4": 14.56, "B2GP-PLYP-D3(BJ)": 14.59}, "agreement": "They agree on its sign, and span 0.22 eV (2% of ωB97M-V's).", "of_which_eV": {"zero-point": -0.14, "spin–orbit": 0.0}, "dissociation_energy_of_Rh(hfac)(CO)2⁺_into_these_in_ωB97M-V_eV": 5.67}, {"dissociative attachment": "e⁻ + Rh(hfac)(CO)2 → Rh(CO)2⁻ + hfac", "eV": {"ωB97M-V": 2.57, "PBE0-D3(BJ)": 2.32, "r²SCAN-D4": 2.26, "B2GP-PLYP-D3(BJ)": 2.1}, "agreement": "They agree on its sign, and span 0.47 eV (18% of ωB97M-V's).", "of_which_eV": {"zero-point": -0.18, "spin–orbit": 0.0}, "dissociation_energy_of_Rh(hfac)(CO)2⁻_into_these_in_ωB97M-V_eV": 4.31}, {"dissociative attachment": "e⁻ + Rh(hfac)(CO)2 → Rh(CO)2 + hfac⁻", "eV": {"ωB97M-V": 0.38, "PBE0-D3(BJ)": 0.35, "r²SCAN-D4": 0.47, "B2GP-PLYP-D3(BJ)": 0.46}, "agreement": "They agree on its sign, and span 0.12 eV (32% of ωB97M-V's).", "of_which_eV": {"zero-point": -0.17, "spin–orbit": 0.0}, "dissociation_energy_of_Rh(hfac)(CO)2⁻_into_these_in_ωB97M-V_eV": 2.12}, {"ion pair": "e⁻ + Rh(hfac)(CO)2 → Rh(CO)2⁺ + hfac⁻ + e⁻", "eV": {"ωB97M-V": 8.04, "PBE0-D3(BJ)": 8.2, "r²SCAN-D4": 8.48, "B2GP-PLYP-D3(BJ)": 8.43}, "agreement": "They agree on its sign, and span 0.44 eV (5% of ωB97M-V's).", "of_which_eV": {"zero-point": -0.12, "spin–orbit": 0.0}}]}, {"parts": [{"species": "Rh(hfac)(CO)", "name": "carbonyl(hexafluoroacetylacetonato)rhodium", "spins": {"Rh(hfac)(CO)": "singlet", "Rh(hfac)(CO)⁺": "doublet", "Rh(hfac)(CO)⁻": "doublet"}, "in_ωB97M-V_eV": {"adiabatic ionisation energy": 8.37, "adiabatic electron affinity": 2.26}}, {"species": "CO", "name": "carbon monoxide", "spins": {"CO": "singlet", "CO⁺": "doublet"}, "in_ωB97M-V_eV": {"adiabatic ionisation energy": 14.21}, "notes": ["No form of CO⁻ was found that holds its electron and lies less than 1 eV above CO, in ωB97X-D3(BJ) and without zero-point energy."]}], "thresholds": [{"bond dissociation energy at 0 K": "Rh(hfac)(CO)2 → Rh(hfac)(CO) + CO", "eV": {"ωB97M-V": 2.04, "PBE0-D3(BJ)": 2.32, "r²SCAN-D4": 2.49, "B2GP-PLYP-D3(BJ)": 2.46}, "agreement": "They agree on its sign, and span 0.45 eV (22% of ωB97M-V's).", "of_which_eV": {"zero-point": -0.1, "spin–orbit": -0.01}}, {"dissociative ionisation": "e⁻ + Rh(hfac)(CO)2 → Rh(hfac)(CO)⁺ + CO + 2 e⁻", "eV": {"ωB97M-V": 10.4, "PBE0-D3(BJ)": 10.69, "r²SCAN-D4": 10.88, "B2GP-PLYP-D3(BJ)": 11.05}, "agreement": "They agree on its sign, and span 0.65 eV (6% of ωB97M-V's).", "of_which_eV": {"zero-point": -0.1, "spin–orbit": -0.04}, "dissociation_energy_of_Rh(hfac)(CO)2⁺_into_these_in_ωB97M-V_eV": 1.7}, {"dissociative ionisation": "e⁻ + Rh(hfac)(CO)2 → Rh(hfac)(CO) + CO⁺ + 2 e⁻", "eV": {"ωB97M-V": 16.25, "PBE0-D3(BJ)": 16.3, "r²SCAN-D4": 16.33, "B2GP-PLYP-D3(BJ)": 16.48}, "agreement": "They agree on its sign, and span 0.23 eV (1% of ωB97M-V's).", "of_which_eV": {"zero-point": -0.1, "spin–orbit": -0.01}, "dissociation_energy_of_Rh(hfac)(CO)2⁺_into_these_in_ωB97M-V_eV": 7.55}, {"dissociative attachment": "e⁻ + Rh(hfac)(CO)2 → Rh(hfac)(CO)⁻ + CO", "eV": {"ωB97M-V": -0.22, "PBE0-D3(BJ)": -0.03, "r²SCAN-D4": 0.03, "B2GP-PLYP-D3(BJ)": -0.17}, "agreement": "They leave its sign open, as one is within 0.05 eV of zero, and span 0.25 eV (114% of ωB97M-V's).", "of_which_eV": {"zero-point": -0.17, "spin–orbit": -0.01}, "dissociation_energy_of_Rh(hfac)(CO)2⁻_into_these_in_ωB97M-V_eV": 1.52}, {"ion pair": "e⁻ + Rh(hfac)(CO)2 → Rh(hfac)(CO)⁻ + CO⁺ + e⁻", "eV": {"ωB97M-V": 13.99, "PBE0-D3(BJ)": 13.95, "r²SCAN-D4": 13.86, "B2GP-PLYP-D3(BJ)": 13.86}, "agreement": "They agree on its sign, and span 0.13 eV (1% of ωB97M-V's).", "of_which_eV": {"zero-point": -0.17, "spin–orbit": -0.01}}]}], "notes": ["In ωB97M-V the lowest dissociative ionisation here is e⁻ + Rh(hfac)(CO)2 → Rh(hfac)(CO)⁺ + CO + 2 e⁻, at 10.40 eV. It's the lowest in the other methods too.", "In ωB97M-V the lowest dissociative attachment here is e⁻ + Rh(hfac)(CO)2 → Rh(hfac)(CO)⁻ + CO, at -0.22 eV. It's the lowest in the other methods too."]}, "structures": [{"species": "Rh(hfac)(CO)2", "spin": "singlet", "in_ωB97X-D3(BJ)": {"parts": [{"part": "Rh", "count": 1, "Hirshfeld_charge_e": 0.25}, {"part": "hfac", "count": 1, "distances_Å": {"Rh–O": [2.047, 2.048]}, "Hirshfeld_charge_e": -0.31}, {"part": "CO", "count": 2, "distances_Å": {"Rh–C": 1.864}, "Hirshfeld_charge_e": 0.03}], "angles_degrees": {"C–Rh–C": [91], "C–Rh–O": [90, 179], "O–Rh–O": [89]}, "zero_point_energy_eV": 2.334, "atoms_Å": "Rh 0.000 0.000 0.000; F 0.873 -4.826 -2.180; C 0.130 -3.710 -2.247; F -1.160 -4.065 -2.150; F 0.324 -3.157 -3.452; C 0.480 -2.697 -1.133; O -0.147 -1.613 -1.253; C 1.400 -3.069 -0.146; C 1.756 -2.211 0.901; C 2.778 -2.701 1.953; F 3.167 -3.968 1.741; F 3.871 -1.923 1.925; F 2.245 -2.631 3.181; O 1.355 -1.040 1.129; H 1.851 -4.056 -0.193; C 0.153 1.455 1.156; O 0.263 2.329 1.874; C -1.238 0.924 -1.044; O -1.995 1.467 -1.695"}}, {"species": "Rh(hfac)(CO)2⁺", "spin": "doublet", "⟨S²⟩_in_ωB97M-V": 0.75, "spins_relaxed": ["doublet", "quartet"], "starts_relaxed": {"by the learned potential": 26, "by DFT": 4}, "in_ωB97X-D3(BJ)": {"parts": [{"part": "Rh", "count": 1, "Hirshfeld_charge_e": 0.62, "Hirshfeld_spin": 0.97}, {"part": "hfac", "count": 1, "distances_Å": {"Rh–O": [1.983, 1.984]}, "Hirshfeld_charge_e": -0.05, "Hirshfeld_spin": 0.02}, {"part": "CO", "count": 2, "distances_Å": {"Rh–C": 1.986}, "Hirshfeld_charge_e": 0.22, "Hirshfeld_spin": 0.0}], "angles_degrees": {"C–Rh–C": [94], "C–Rh–O": [87, 179], "O–Rh–O": [92]}, "zero_point_energy_eV": 2.336, "atoms_Å": "Rh 0.000 0.000 0.000; F -0.193 -4.226 -3.178; C -0.669 -2.997 -2.983; F -1.995 -3.061 -2.836; F -0.382 -2.244 -4.048; C -0.049 -2.343 -1.724; O -0.527 -1.183 -1.503; C 0.919 -3.026 -0.988; C 1.515 -2.479 0.146; C 2.589 -3.280 0.924; F 2.802 -4.472 0.369; F 3.730 -2.588 0.925; F 2.178 -3.451 2.183; O 1.296 -1.340 0.675; H 1.219 -4.021 -1.312; C 0.552 1.154 1.519; O 0.894 1.769 2.390; C -1.307 1.319 -0.702; O -2.055 2.034 -1.132"}}, {"species": "Rh(hfac)(CO)2⁻", "spin": "doublet", "⟨S²⟩_in_ωB97M-V": 0.78, "starts_relaxed": {"by the learned potential": 22, "by DFT": 3}, "in_ωB97X-D3(BJ)": {"parts": [{"part": "Rh", "count": 1, "Hirshfeld_charge_e": 0.3, "Hirshfeld_spin": 0.01}, {"part": "hfac", "count": 1, "distances_Å": {"Rh–O": [2.024, 2.025]}, "Hirshfeld_charge_e": -1.11, "Hirshfeld_spin": 0.99}, {"part": "CO", "count": 2, "distances_Å": {"Rh–C": 1.848}, "Hirshfeld_charge_e": -0.09, "Hirshfeld_spin": 0.0}], "angles_degrees": {"C–Rh–C": [92], "C–Rh–O": [87, 88, 180], "O–Rh–O": [93]}, "zero_point_energy_eV": 2.24, "atoms_Å": "Rh 0.000 0.000 0.000; F 2.408 -4.774 0.389; C 2.208 -3.563 0.969; F 3.449 -3.041 1.184; F 1.711 -3.817 2.211; C 1.324 -2.652 0.164; O 1.119 -1.498 0.774; C 0.836 -3.059 -1.077; C 0.016 -2.283 -1.898; C -0.459 -2.821 -3.219; F -0.005 -4.071 -3.490; F -1.817 -2.888 -3.304; F -0.077 -2.046 -4.273; O -0.439 -1.065 -1.665; H 1.113 -4.051 -1.430; C 0.399 0.973 1.519; O 0.660 1.559 2.469; C -1.022 1.373 -0.697; O -1.660 2.213 -1.145"}}], "notes_on_the_results": {"doubts": ["The methods disagree on the spin of Rh(CO)2⁺: the triplet is lower in ωB97M-V, by up to 0.08 eV. The relaxed Rh(CO)2⁺ is taken as the singlet in every method."]}, "run_times": ["ωB97X-D3(BJ) relaxations of a neutral species, with its vibrations, and its single points in four functionals and with spin–orbit coupling, and its ions at that structure, its Hartree–Fock orbitals and its dipole in small fields, in PySCF, 3 runs (14 to 19 atoms): 1,378 to 4,433 s each on 16 vCPUs (AMD EPYC, Intel Xeon).", "search over the ions' shapes, conformers and spins, with the learned potential OrbMol-v2, 4 runs (5 to 19 atoms): 38 to 116 s each on 4 vCPUs (AMD EPYC).", "ωB97X-D3(BJ) relaxations of a cation, with its vibrations, and its single points in four functionals and with spin–orbit coupling, in PySCF, 3 runs (14 to 19 atoms): 1,197 to 3,445 s each on 16 vCPUs (AMD EPYC, Intel Xeon).", "ωB97X-D3(BJ) relaxations of an anion, with its vibrations, and its single points in four functionals and with spin–orbit coupling, in PySCF, 3 runs (14 to 19 atoms): 806 to 4,827 s each on 16 vCPUs (AMD EPYC).", "ωB97X-D3(BJ) relaxations of a neutral species, with its vibrations, and its single points in four functionals and with spin–orbit coupling, and its ions at that structure, its Hartree–Fock orbitals and its dipole in small fields, in PySCF, 2 runs (2 to 5 atoms): 21 to 1,090 s each on 4 vCPUs (AMD EPYC).", "ωB97X-D3(BJ) relaxations of a cation, with its vibrations, and its single points in four functionals and with spin–orbit coupling, in PySCF, 2 runs (2 to 5 atoms): 26 to 832 s each on 4 vCPUs (AMD EPYC).", "ωB97X-D3(BJ) relaxations of an anion, with its vibrations, and its single points in four functionals and with spin–orbit coupling, in PySCF (5 atoms): 536 s on 4 vCPUs (AMD EPYC).", "ωB97X-D3(BJ) relaxations of an anion, in PySCF (2 atoms): 14 s on 4 vCPUs (AMD EPYC)."]}